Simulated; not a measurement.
{"formula": "NaBH4", "space_group": "P4_2/nmc", "property": "point defect", "of": {"defect": "Ca on Na's site"}, "method": {"name": "HSE06 supercell at one k-point, with the atoms held where r²SCAN left them after a search in PBEsol, and corrected for its size", "program": "VASP 6.6.1, with our DFT code for the band gap and the permittivities, and pydefect 0.10.1 for the correction"}, "notes": ["Charges from +1 to −1 were calculated, in a supercell of 96 atoms whose images lie 10.4 Å apart. There, at one mean-value k-point, away from Γ, VASP relaxed eleven defect structures with PBEsol, and then, with r²SCAN, the best at each charge that the defect held. A relaxation stops, often at its first step in the second functional, once it is predicted to gain under 4 meV more in the first or 8 meV in the second, and that gain is counted. One that runs out of steps may have up to 50 meV left. The size correction (after Kumagai and Oba) uses a static permittivity of 4.9 to 7.6 by axis.", "Only the nearest neighbours are listed, so longer bonds may be left out.", "The remaining notes are on the crystal's structure and ground state.", "The gap in r²SCAN is typically 20 to 30% too narrow, by our tests."], "caution": "Some of these results are doubtful; see the notes after them.", "values": {"host_band_gap_eV": 7.62, "stable_charges": [1, 0, -1], "transition_levels": [{"charges": "+1/0", "above_valence_band_eV": 6.59, "below_conduction_band_eV": 1.03}, {"charges": "0/-1", "above_valence_band_eV": 7.33, "below_conduction_band_eV": 0.29}]}, "structure": {"origin_choice": 2, "cell": {"a": 4.294, "c": 5.802}, "sites": [["Na", "2a", 0.75, 0.25, 0.75], ["B", "2b", 0.75, 0.25, 0.25], ["H", "8g", 0.25, 0.5175, 0.6295]], "relaxed_in": "r²SCAN", "starting_structure": "a calculated one from the Materials Project"}, "ground_state": {"method": "r²SCAN", "program": "our DFT code", "energy_above_hull_meV_per_atom": 0, "magnetic_order": "none"}, "notes_on_the_results": {"notes": ["VASP then ran HSE06 on three of the defect's structures and on the perfect cell, with the atoms held. Those are the states that were stable in r²SCAN or might become so, and the hybrid hasn't tested any other charge. The valence-band top is the perfect cell's highest level, moved by r²SCAN's step from its k-point to the true top, and the gap of 7.6 eV is HSE06's by our DFT code.", "As the Fermi level rises through the gap, the defect's charge goes from +1 to 0, then −1. (+1/0) lies 6.59 eV above the valence-band top and 1.03 eV below the conduction-band bottom. (0/−1) lies 7.33 eV above the valence-band top and 0.29 eV below the conduction-band bottom.", "Counting from the valence-band top, the study from r²SCAN's energies, in the same gap, has (+1/0) at 6.44 eV; (0/−1) at 7.18 eV.", "At a charge of +1, it has 12 H at 2.36 to 2.45 Å and 2 B at 2.83 Å, where Na had 12 H at 2.42 to 2.53 Å and 2 B at 2.90 Å. At a charge of 0, with one unpaired electron and 63% of the atoms' spin on one Ca, it has 12 H at 2.37 to 2.48 Å and 2 B at 2.86 Å, where Na had 12 H at 2.42 to 2.53 Å and 2 B at 2.90 Å. At a charge of −1, it has 12 H at 2.38 to 2.48 Å and 2 B at 2.85 Å, where Na had 12 H at 2.42 to 2.53 Å and 2 B at 2.90 Å.", "In r²SCAN another spin lay about as low at a charge of −1. The hybrid wasn't run with that spin, so such a charge may be more stable than it seems here.", "HSE06 often makes so wide a gap too narrow, by a few tenths of an eV or, in the widest, by over 2 eV, so levels may lie further from one edge or both than is given, and one just inside the true gap may be missed."], "on_the_method": {"known_error": "Twenty donors' levels were 0.13 eV from measured ones on average, but the eight deeper than 0.1 eV were 0.3 off and the worst 1.2."}}, "run_times": {"this_property": ["Our DFT code, r²SCAN single point, 2 runs (12 atoms): 5 s (96 k-points) and 5 s (360 k-points) on 4 vCPUs (Intel Xeon).", "Our DFT code, HSE06 single point with band energies (12 atoms, 54 k-points, bands at 4 k-points): 10 s on 16 vCPUs (AMD EPYC).", "Our DFT code, r²SCAN single point with band energies (12 atoms, 245 k-points, bands at 4 k-points): 4 s on 4 vCPUs (AMD EPYC).", "Our DFT code, r²SCAN DFPT Γ-point phonons, permittivity and Born charges with their ground state (12 atoms, 96 k-points, further k-points of its own for the field's response): 17 s on 4 vCPUs (Intel Xeon Platinum 8488C).", "pydefect, finite-size charge corrections, 14 runs: 2 to 4 s each on 4 vCPUs (AMD EPYC), summing to 33 s.", "Its runs, timed or not, include those on the perfect crystal, and the semilocal search for the defect's structures."]}}